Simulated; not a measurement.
{"formula": "NdAuAl", "space_group": "Pnma", "property": "surface energy and work function", "of": {"face": "(0 0 1)", "termination": "Nd, with Au at 0.80 Å beneath it as cut"}, "method": {"name": "r²SCAN on a slab", "program": "our DFT code", "known_error": "In our r²SCAN tests, work functions were 0.2 eV too low on average and up to 0.7 (37 faces of 16 crystals), and five elements' mean surface energies within 21% of measurement; compounds' are untested."}, "notes": ["The surface stress is rough: in our test on one face of a metal, it went from 0.8 to 1.9 N/m with the mesh and the thickness.", "The cut breaks 17.5 Nd–Al (3.18 to 3.24 Å), 17.5 Nd–Au (3.17 to 3.48 Å), 5.8 Au–Al (2.71 Å) and 5.8 Nd–Nd (3.85 Å) bonds per nm², for the two new faces together.", "The slab is bare and stoichiometric. A learned potential (PET-OMat) chose its cut and starting positions, from which r²SCAN relaxed it. A reconstruction may have been missed, and no other thickness was tried.", "The values leave out spin–orbit coupling.", "The remaining notes are on the crystal's structure and ground state.", "Nd is calculated as trivalent, with its 4f electrons held in the core, so their moment and levels are left out. Its PAW file is pslibrary's, regenerated with an added f projector that was set by agreement with VASP.", "The ground state's values with spin–orbit coupling are our DFT code's without it, plus the changes that VASP finds in r²SCAN, since our DFT code can't add it with our PAW files that hold 4f electrons in the core."], "caution": "The crystal's structure or ground state is in some doubt; see the notes after the results.", "structure": {"cell": {"a": 7.501, "b": 4.561, "c": 7.789}, "sites": [["Nd", "4c", 0.0095, 0.25, 0.195], ["Au", "4c", 0.2975, 0.25, 0.9078], ["Al", "4c", 0.1728, 0.25, 0.5807]], "relaxed_in": "r²SCAN", "starting_structure": "a calculated one from the Materials Project", "slab": {"atoms": 24, "thickness_A": 15.6, "surface_cell": {"a": 4.56, "b": 7.5, "gamma": 90.0}}}, "values": {"surface_energy_J_per_m2": 1.39, "work_function_eV": 3.05, "tensile_surface_stress_averaged_over_directions_N_per_m": 2.7, "outer_atoms_move_out_from_slab_middle_A": {"Nd": -0.07}}, "ground_state": {"method": "r²SCAN", "program": "our DFT code", "energy_above_hull_meV_per_atom": 0, "magnetic_order_without_4f_moments": "none"}, "notes_on_the_results": {"notes": ["The remaining notes are on the crystal's structure and ground state.", "Learned potentials relaxed some other structures of this formula and put them higher, and DFT didn't calculate them, so one may still be lower."]}, "run_times": {"this_property": ["The learned potential PET-OMat, first guess at the structure, which DFT may not use (12 atoms): 11 s on 4 vCPUs (AMD EPYC).", "The learned potential PET-OMat, screening and relaxations of candidate slabs, 3 runs (at most 112 atoms): from 41 s (1 face) to 4.2 min (14 faces) on 16 vCPUs (AMD EPYC), summing to 5.7 min.", "Our DFT code, r²SCAN relaxation in a fixed cell, 3 runs (24 atoms, cell with vacuum): from 47 s (40 k-points, 5 steps) to 1.7 min (40 k-points, 6 steps) on 16 vCPUs (Intel Xeon), summing to 3.4 min.", "Our DFT code, r²SCAN single point, 6 runs: from 15 s (12 atoms, 864 k-points) to 51 s (24 atoms, 96 k-points, cell with vacuum) on 16 vCPUs, summing to 3.1 min.", "Together these used 3.3 vCPU-hours.", "These runs were for 3 cuts of its faces together."]}}